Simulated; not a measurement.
{"material": "Al0.83Sc0.17N with La on 16.7% of the cation sites, stress-free", "series": ["Wurtzites with 8 La on cation sites, in a cell of 48 formula units, stress-free: the host changes", "Al0.83Sc0.17N with 8 X on cation sites, in a cell of 48 formula units, stress-free: the element X changes", "Al0.83Sc0.17N with n La on cation sites, in a cell of 48 formula units, stress-free: the number n changes"], "method": "Plane-wave PAW DFT in our DFT code, with static nuclei, in a neutral periodic cell of 48 formula units, Al32Sc8La8N48. Structures were searched with the learned potential PET-MAD, which also proposed the steps, and relaxed on r²SCAN+rVV10's forces at the k-point (¼, ¼, ¼). Values in r²SCAN, PBEsol and LDA are each relaxed again in that functional, on its own lattice, and HSE06's are single points on the r²SCAN+rVV10 structures. Energies, gaps and charges are taken on four k-points that include Γ, after a search for lower electronic states, which also tries spin in the main method, and in the others if the gap is narrow. A gap is between the last filled and the first empty level there, a defect's included. The smooth cutoff is centred at 570 eV, or 510 eV in HSE06. The cell's size and c/a are free, and it keeps its hexagonal or cubic shape. The cations are in one fixed quasi-random arrangement. VASP 6.6.1 repeated the r²SCAN+rVV10 points at (¼, ¼, ¼) and 600 eV. Coordinations are Hoppe's effective ones, with their weighted bond lengths. The layered structure is the wurtzite's own cell, relaxed with each column's mean buckling held at zero, so it needn't be a minimum. Rock salt and zinc blende have a quasi-random arrangement of their own. Two cells' levels are lined up by the mean electrostatic potential at their N atoms. There is no vibrational, surface or interface energy.", "known_errors": ["The checks against measurements give mean differences, for r²SCAN+rVV10 unless another method is named. Our marks were set beforehand. A value's is in brackets, and changes between compositions or stresses have to be within 50% of their size, with 80% going the right way.", "The lattice constant a, against AlScN and GaScN films: 0.8% off on 13 values (mark 1%); the changes are 31% off; 9 of 9 go the right way. This met our marks.", "The ratio c/a, against AlScN, AlBN, GaScN and ZnMgO films: 0.9% off on 20 values (mark 1.5%); the changes are 33% off; 12 of 12 go the right way. This met our marks.", "The HSE06 gap, against AlScN, AlBN, AlYN and ZnMgO films: 12% off on 13 values (mark 10%); the changes are 39% off; 7 of 8 go the right way. This missed our marks.", "The dopant's share past which rock salt is lower than wurtzite, against where it first appears in films: 33% off on 4 values (mark 25%). This missed our marks. It's 49% against 35 to 40% in AlScN, 37% against 58% in ZnMgO, and 19% against 30% in AlCrN.", "Other dopants weren't checked, nor the effects of vacancies or strain.", "VASP's r²SCAN+rVV10 differs by 1% on 7 energies (of 339 meV per formula unit on average).", "In undoped crystals, on 33 energies (of 350 meV per formula unit on average), the differences from the RPA are 3% for r²SCAN+rVV10, 5% for r²SCAN, 9% for PBEsol, 6% for LDA and 4% for HSE06.", "A doped cell's stress-free phases are searched twice, the second time harder. So a lower form may remain.", "Another quasi-random arrangement of the dopants changed 36 energies between phases by 5% on average, and 27 meV per formula unit at most."], "energy_over_the_wurtzite_phase_meV_per_formula_unit": {"layered hexagonal (held flat)": {"r²SCAN+rVV10": 216.4, "r²SCAN": 222.6, "PBEsol": 173.2, "LDA": 173.2, "HSE06": 210.9, "r²SCAN+rVV10 in VASP": 216.9, "methods_agree_on_the_sign": "yes"}, "zinc blende": {"r²SCAN+rVV10": 68.8, "r²SCAN": 69.3, "PBEsol": 67.7, "LDA": 67.5, "HSE06": 76.0, "r²SCAN+rVV10 in VASP": 68.5, "methods_agree_on_the_sign": "yes"}}, "lowest_of_these": {"r²SCAN+rVV10": "wurtzite", "r²SCAN": "wurtzite", "PBEsol": "wurtzite", "LDA": "wurtzite", "HSE06": "wurtzite", "r²SCAN+rVV10 in VASP": "wurtzite"}, "changes": {"from": "AlN with Sc on 16.7% of the cation sites, stress-free", "the layered hexagonal (held flat) phase's energy over the wurtzite phase's, in meV per formula unit": {"r²SCAN+rVV10": 73.7, "r²SCAN": 69.3, "PBEsol": 67.9, "LDA": 75.2, "HSE06": 70.3, "methods_agree_on_the_sign": "yes"}, "the zinc blende phase's energy over the wurtzite phase's, in meV per formula unit": {"r²SCAN+rVV10": -7.3, "r²SCAN": -6.5, "PBEsol": -3.0, "LDA": -5.1, "HSE06": -4.3, "methods_agree_on_the_sign": "yes"}, "the wurtzite phase's gap, in eV": {"r²SCAN+rVV10": -1.74, "r²SCAN": -1.73, "PBEsol": -1.64, "LDA": -1.58, "HSE06": -1.85, "methods_agree_on_the_sign": "yes"}, "the wurtzite phase's last filled and first empty levels, in eV": {"HSE06": [0.77, -1.08]}}, "phases": {"wurtzite": {"search": "PET-MAD relaxed 51 starts, of which 51 kept this phase, and r²SCAN+rVV10 refined 2.", "r²SCAN+rVV10": {"a_A": 3.328, "c_A": 5.198, "c_over_a": 1.562, "mean_u": 0.3898, "least_and_most_buckling_of_a_column_A": [0.21, 0.74], "volume_per_cation_site_A3": 24.92, "by_element": {"Al": {"coordination": 3.9, "bond_A": 1.92, "bader_charge_e": 2.48}, "La": {"coordination": 4.0, "bond_A": 2.335, "bader_charge_e": 1.79}, "Sc": {"coordination": 4.0, "bond_A": 2.101, "bader_charge_e": 1.88}, "N": {"coordination": 3.4, "bond_A": 1.955, "bader_charge_e": -2.27}}}, "r²SCAN": {"a_A": 3.333, "c_A": 5.21}, "PBEsol": {"a_A": 3.332, "c_A": 5.178}, "LDA": {"a_A": 3.305, "c_A": 5.134}, "gap_eV": {"r²SCAN+rVV10": 2.52, "r²SCAN": 2.55, "PBEsol": 2.1, "LDA": 2.15, "HSE06": 3.31}}, "layered hexagonal (held flat)": {"r²SCAN+rVV10": {"a_A": 3.519, "c_A": 4.535, "c_over_a": 1.289, "mean_u": 0.5, "least_and_most_buckling_of_a_column_A": [0.0, 0.0], "volume_per_cation_site_A3": 24.32, "by_element": {"Al": {"coordination": 4.0, "bond_A": 1.956, "bader_charge_e": 2.49}, "La": {"coordination": 4.6, "bond_A": 2.365, "bader_charge_e": 1.79}, "Sc": {"coordination": 4.4, "bond_A": 2.115, "bader_charge_e": 1.88}, "N": {"coordination": 3.6, "bond_A": 1.993, "bader_charge_e": -2.27}}}, "r²SCAN": {"a_A": 3.523, "c_A": 4.556}, "PBEsol": {"a_A": 3.531, "c_A": 4.483}, "LDA": {"a_A": 3.505, "c_A": 4.435}, "gap_eV": {"r²SCAN+rVV10": 1.74, "r²SCAN": 1.77, "PBEsol": 1.45, "LDA": 1.41, "HSE06": 2.39}, "last_filled_and_first_empty_levels'_shifts_from_the_wurtzite_phase_eV": {"HSE06": [0.5, -0.42]}}, "rock salt": {"search": "PET-MAD relaxed 51 starts, of which 9 kept this phase, and r²SCAN+rVV10 refined 3.", "not_found": "In r²SCAN+rVV10 it distorted past our own limit of 0.40 Å rms. It ended 0.43 Å rms from that lattice's sites. That end lies at +282.0 meV per formula unit from the wurtzite phase."}, "zinc blende": {"search": "PET-MAD relaxed 51 starts, of which 51 kept this phase, and r²SCAN+rVV10 refined 2.", "r²SCAN+rVV10": {"a_A": 4.636, "volume_per_cation_site_A3": 24.91, "by_element": {"Al": {"coordination": 3.9, "bond_A": 1.922, "bader_charge_e": 2.47}, "Sc": {"coordination": 4.0, "bond_A": 2.078, "bader_charge_e": 1.85}, "La": {"coordination": 4.0, "bond_A": 2.348, "bader_charge_e": 1.78}, "N": {"coordination": 3.4, "bond_A": 1.959, "bader_charge_e": -2.25}}}, "r²SCAN": {"a_A": 4.645}, "PBEsol": {"a_A": 4.635}, "LDA": {"a_A": 4.596}, "gap_eV": {"r²SCAN+rVV10": 2.44, "r²SCAN": 2.46, "PBEsol": 2.0, "LDA": 2.03, "HSE06": 3.23}, "last_filled_and_first_empty_levels'_shifts_from_the_wurtzite_phase_eV": {"HSE06": [-0.03, -0.11]}}}, "r²SCAN+rVV10_structure_of_the_wurtzite_phase": {"cell_A": [[9.983, 0.0, 0.0], [0.0, 11.527, 0.0], [0.0, 0.0, 10.396]], "fractional_positions": {"Al": "0.0088 0.0001 0.0058; 0.1683 0.2400 0.0151; 0.9971 0.1563 0.2469; 0.1710 0.4092 0.2404; 0.9983 0.0009 0.4955; 0.0010 0.1474 0.7546; 0.0095 0.4892 0.0207; 0.1727 0.7601 0.9964; 0.1698 0.9304 0.2476; 0.0114 0.5123 0.5030; 0.1613 0.7624 0.5089; 0.0066 0.6825 0.7670; 0.1622 0.9237 0.7532; 0.3245 0.9968 0.0029; 0.4876 0.2484 0.9961; 0.3491 0.1612 0.2403; 0.4989 0.4024 0.2612; 0.5121 0.2438 0.4904; 0.3303 0.1521 0.7606; 0.3309 0.4934 0.0203; 0.4896 0.7596 0.0102; 0.4983 0.9257 0.2422; 0.4837 0.7532 0.4909; 0.4868 0.9242 0.7640; 0.8469 0.2415 0.0051; 0.6674 0.1718 0.2387; 0.8362 0.2432 0.4950; 0.6652 0.1596 0.7594; 0.8310 0.7647 0.0045; 0.8326 0.9337 0.2398; 0.6558 0.4878 0.4884; 0.8443 0.9239 0.7752", "La": "0.1800 0.2423 0.4854; 0.1764 0.4199 0.7691; 0.0070 0.6770 0.2380; 0.6658 0.0152 0.5061; 0.8458 0.4010 0.7337; 0.6605 0.4814 0.0026; 0.8247 0.7506 0.5093; 0.6509 0.6711 0.7533", "Sc": "0.3387 0.9868 0.4959; 0.4881 0.3983 0.7230; 0.3325 0.6805 0.2400; 0.3371 0.5167 0.4743; 0.3277 0.6822 0.7431; 0.6623 0.0044 0.9844; 0.8396 0.3979 0.2629; 0.6537 0.6733 0.2387", "N": "0.0069 0.0020 0.1875; 0.1723 0.2379 0.2061; 0.9789 0.1549 0.4287; 0.1588 0.4353 0.4289; 0.9985 0.9946 0.6896; 0.1644 0.2217 0.7129; 0.0045 0.1596 0.9446; 0.1715 0.4082 0.9945; 0.0079 0.4791 0.1978; 0.1866 0.7846 0.1718; 0.0196 0.6681 0.4590; 0.1532 0.9199 0.4355; 0.0088 0.5372 0.6850; 0.1542 0.7688 0.6961; 0.0072 0.6647 0.9611; 0.1644 0.9206 0.9381; 0.3338 0.0050 0.1878; 0.5022 0.2509 0.1801; 0.3800 0.1490 0.4190; 0.4991 0.3994 0.4449; 0.3281 0.9990 0.7032; 0.5004 0.2164 0.6783; 0.3314 0.1589 0.9486; 0.4551 0.4003 0.9272; 0.3425 0.4896 0.2065; 0.4936 0.7712 0.1866; 0.3172 0.6943 0.4428; 0.4988 0.8999 0.4200; 0.3480 0.5192 0.6708; 0.4816 0.7851 0.6715; 0.3334 0.6611 0.9582; 0.4759 0.9117 0.9449; 0.6609 0.0107 0.1974; 0.8385 0.2282 0.1838; 0.6761 0.2018 0.4174; 0.8458 0.4165 0.4695; 0.6650 0.9934 0.7525; 0.8306 0.2022 0.6747; 0.6667 0.1934 0.9389; 0.8693 0.3995 0.9632; 0.6603 0.4846 0.2237; 0.8144 0.7782 0.1888; 0.6219 0.6467 0.4463; 0.8520 0.9287 0.4201; 0.6530 0.4826 0.6734; 0.8516 0.7676 0.7387; 0.6608 0.6888 0.9820; 0.8510 0.9237 0.9562"}}, "run_times": ["one phase's search with PET-MAD, and its r²SCAN+rVV10 relaxations in our DFT code, 6 runs (96 atoms): 108 to 860 s each on 8 vCPUs (AMD EPYC).", "one route's r²SCAN+rVV10 relaxations and elastic bands in our DFT code, with starts and steps from PET-MAD (96 atoms): 1,159 s on 8 vCPUs (AMD EPYC).", "r²SCAN+rVV10 single points in our DFT code, with a search for lower electronic states and Bader charges (96 atoms): 392 s on 16 vCPUs (AMD EPYC).", "the phases, bands and saddle relaxed again in r²SCAN, in our DFT code, with steps from PET-MAD (96 atoms): 995 s on 8 vCPUs (AMD EPYC).", "r²SCAN single points in our DFT code, with a search for lower electronic states (96 atoms): 174 s on 16 vCPUs (AMD EPYC).", "the phases, bands and saddle relaxed again in PBEsol, in our DFT code, with steps from PET-MAD (96 atoms): 665 s on 8 vCPUs (AMD EPYC).", "PBEsol single points in our DFT code, with a search for lower electronic states (96 atoms): 54 s on 16 vCPUs (AMD EPYC).", "the phases, bands and saddle relaxed again in LDA, in our DFT code, with steps from PET-MAD (96 atoms): 567 s on 8 vCPUs (AMD EPYC).", "LDA single points in our DFT code, with a search for lower electronic states (96 atoms): 38 s on 16 vCPUs (AMD EPYC).", "HSE06 single points in our DFT code, with a search for lower electronic states (96 atoms): 60 s on one H200."]}